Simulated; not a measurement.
{"formula": "TlNiRu2O8", "space_group": "C2/m", "property": "plasma frequency and Fermi velocity", "method": {"name": "r²SCAN+U (U = 2.4 eV on Ni)", "program": "The DFT code and BoltzTraP2 26.3.1", "known_error": "In our tests on 28 metals, its plasma frequencies missed the measured ones by 13% in the median and were mostly too high, most of all in the magnets Fe and FeSn, at 1.7 and 2.6 times the measured."}, "notes": ["BoltzTraP2 interpolated the bands from 2393 irreducible k-points. The sums over the Fermi surface are at 300 K, without spin–orbit coupling. The plasma frequency is Drude's, unscreened. All electrons are taken to have one mean free path λ, which isn't calculated. Correlations that make electrons heavier are left out.", "These figures depend on the U, and this method can leave a real Mott insulator metallic.", "These are the figures of the magnetic order that is given, and can change much with that order.", "The remaining notes are on the crystal's structure and ground state.", "The magnetic orders were compared without spin–orbit coupling, which is strong on Ru, and can change which is lowest.", "r²SCAN+U can choose the wrong magnetic order, or give one to a crystal that really has none."], "caution": "Some of these results are doubtful; see the notes after them.", "structure": {"cell": {"a": 8.34, "b": 5.746, "c": 7.819, "beta": 97.15}, "sites": [["Tl", "2a", 0, 0, 0], ["Ni", "2c", 0, 0, 0.5], ["Ru", "4i", 0.3884, 0, 0.7043], ["O", "4i", 0.2388, 0, 0.526], ["O", "4i", 0.3171, 0, 0.9025], ["O", "8j", -0.0026, 0.2446, 0.3103]], "relaxed_in": "r²SCAN+U (U = 2.4 eV on Ni)", "starting_structure": "a calculated one from the Alexandria database"}, "values": {"plasma_frequency_eV": 0.86, "rms_fermi_velocity_1e5_m_per_s": 1.38, "resistivity_times_mean_free_path_1e-16_ohm_m2": 100, "lowest_plasma_frequency_eV": 0.56, "highest_plasma_frequency_eV": 0.97, "resistivity_times_mean_free_path_along_best_axis_1e-16_ohm_m2": 81.0, "resistivity_times_mean_free_path_along_worst_axis_1e-16_ohm_m2": 187, "spin_polarisation_of_current_percent": 100}, "ground_state": {"method": "r²SCAN+U", "program": "dft", "energy_above_hull_meV_per_atom": 115, "magnetic_order": "ferrimagnetic"}, "notes_on_the_results": {"notes": ["The plasma frequency is 0.97 eV along c, 0.97 along b and 0.56 normal to the bc plane, with a root mean square of 0.86.", "The resistivity times λ is 81.0 × 10⁻¹⁶ Ω m² at 4° from c, 81.3 along b and 187 at 4° from the normal to the bc plane, with a harmonic mean of 100.", "The mean plasma frequency is 0.86 eV for the majority spin and 0.00 eV for the minority spin, which add in squares. In these sums the two spins have 0.23 and 0.00 states per eV and atom. With one relaxation time, the current's spin polarisation is 100%, in favour of the majority spin.", "In this method it has few carriers, whose number rests on a slight overlap of the bands, so these figures are only rough.", "The remaining notes are on the crystal's structure and ground state.", "The crystal comes out as a metal with its U, which suits insulators: a U favours moments, and an order of charges or orbitals that would open a gap can be missed."]}, "run_times": {"this_property": ["r²SCAN+U single point with band energies, 9 runs (12 atoms, 512 k-points, spin-polarised): from 14 s (bands at 115 k-points) to 83 s (bands at 798 k-points) on 16 vCPUs, summing to 8.1 min.", "BoltzTraP2, band interpolation and Boltzmann transport, 4 runs (12 atoms, 5 bands): from 2 s (115 irreducible k-points) to 25 s (2,393 irreducible k-points) on 4 vCPUs (Intel Xeon), summing to 35 s.", "Together these used 2.2 vCPU-hours."]}}